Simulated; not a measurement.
{"formula": "Ti2N2F", "space_group": "I4/mmm", "property": "relaxed structure and formation energy", "method": {"name": "r²SCAN", "program": "dft", "known_error": "On compounds other than oxides and halides in our tests, it missed measured formation enthalpies by 0.06 eV per atom and volumes by 1.6% on average. Its competing phases and elements may have used one too. Put on one zero, their energies agreed within 0.13 meV per atom in nine of ten, but about one magnetic run in fifty ended in another state."}, "notes": ["A learned potential took the relaxation's first steps, and DFT finished it. No distortion of lower symmetry was looked for, except any that an order of spins or orbitals brings, so the crystal may be unstable against one.", "The hull is built from a list of measured and predicted phases of these elements, in the same method. Most of those were relaxed by a learned potential and then loosely by DFT, which in a few left the potential's cell as it was.", "In our tests the cohesive energies of 22 transition metals missed by 0.4 eV per atom on average, and a compound carries its elements' errors in proportion.", "The states at the Fermi level are averaged over about 0.1 eV.", "The formation energy is relative to ω-Ti (lower in r²SCAN than its usual form), N₂ molecules and F₂ molecules.", "Our list of phases has no other structure of this formula, so none was compared."], "structure": {"cell": {"a": 2.92, "c": 12.327}, "sites": [["Ti", "4e", 0, 0, 0.1606], ["N", "4e", 0, 0, 0.3304], ["F", "2a", 0, 0, 0]], "relaxed_in": "r²SCAN", "before_relaxation": {"source": "a calculated one from the Alexandria database", "space_group": "I4/mmm", "cell": {"a": 2.933, "c": 12.433}, "sites": [["Ti", "4e", 0, 0, 0.1611], ["N", "4e", 0, 0, 0.3316], ["F", "2a", 0, 0, 0]]}}, "values": {"formation_energy_eV_per_atom": -2.326, "energy_above_hull_meV_per_atom": 0, "cohesive_energy_eV_per_atom": 6.29, "band_gap_eV": 0.0, "states_at_fermi_level_per_eV_per_atom": 0.39, "unenhanced_sommerfeld_coefficient_mJ_per_K2_per_mol_of_atoms": 0.91, "density_g_per_cm3": 4.51, "volume_Å3_per_atom": 10.51, "magnetic_order": "none", "dimensions_of_bonding": 3, "is_polar": false, "nearest_neighbours_Å": {"Ti–F": 1.98, "Ti–N": 2.07}, "neighbours": {"Ti": "1 F at 1.98 Å and 5 N (4 at 2.07 and 1 at 2.09 Å) [TiFN₅ octahedron, angles 87 to 93°]", "N": "5 Ti (4 at 2.07 and 1 at 2.09 Å)", "F": "2 Ti at 1.98 Å (180° apart)"}, "shortest_distances_of_other_pairs_Å": {"Ti–Ti": 2.92}, "lowest_mixture_of_other_formulas": [{"formula": "Ti8N9", "space_group": "P-1", "share_of_atoms": 0.708, "formation_energy_eV_per_atom": -1.872, "structure_is_from": "our own calculations"}, {"formula": "TiF3", "space_group": "C2/c", "share_of_atoms": 0.267, "formation_energy_eV_per_atom": -3.65, "structure_is_from": "the Materials Project"}, {"formula": "N2", "space_group": "Pa-3", "share_of_atoms": 0.025, "formation_energy_eV_per_atom": -0.016, "structure_is_from": "the Materials Project"}], "energy_above_that_mixture_meV_per_atom": -27}, "notes_on_the_results": {"notes": ["Through its 5 N and 1 F, Ti shares edges with 8 Ti, and corners with 5 Ti (Ti–F/N–Ti 174 to 180°).", "The relaxed crystal is itself among the listed phases, one from Alexandria.", "No lower state came from starting with parallel spins."]}, "run_times": {"relaxation_and_ground_state": ["The learned potential PET-MAD, first guess at the structure, which DFT may not use (5 atoms): 15 s on 4 vCPUs (AMD EPYC).", "r²SCAN single point, 5 runs (5 atoms): from 4 s (1,600 k-points) to 7 s (576 k-points, spin-polarised, light settings) on 4 vCPUs (Intel Xeon), summing to 27 s.", "r²SCAN relaxation (5 atoms, 675 k-points, 6 steps): 6 s on 4 vCPUs (AMD EPYC).", "r²SCAN single point with band energies (5 atoms, 800 k-points, bands at 346 k-points): 14 s on 4 vCPUs (Intel Xeon Platinum 8488C).", "Together these used 4.1 vCPU-minutes."]}}